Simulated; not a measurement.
{"formula": "SrPtAuIn", "space_group": "R3m", "property": "Bader charges", "method": {"name": "r²SCAN, with Bader's analysis of the density", "program": "our DFT code", "known_error": "In our tests on over 100 crystals, our DFT code's and VASP's mean charges of an element differed by 0.01 e in the median, and by about 0.3 e at most, in perchlorates, where our DFT code's match a calculation with all the electrons."}, "notes": ["A Bader charge is not an oxidation state: in a salt it's usually smaller, and in an alloy it also counts how the atoms share the space.", "Our own script averages the atoms' charges, and gives any maximum of the density on a bond between two like atoms of a non-metal or metalloid to those atoms.", "Electrons between the atoms, as in an electride, count as an atom's unless the density has a maximum there.", "The values leave out spin–orbit coupling."], "structure": {"cell": {"a": 4.675, "c": 15.621}, "sites": [["Sr", "3a", 0, 0, 0], ["Pt", "3a", 0, 0, 0.1995], ["Au", "3a", 0, 0, 0.7942], ["In", "3a", 0, 0, 0.5152]], "relaxed_in": "r²SCAN", "starting_structure": "a calculated one from the Alexandria database"}, "values": {"mean_charges_e": {"Sr": 1.45, "Pt": -1.15, "Au": -0.87, "In": 0.57}, "mean_basin_volumes_Å3": {"Sr": 19.8, "Pt": 28.7, "Au": 28.9, "In": 21.3}}, "ground_state": {"method": "r²SCAN", "program": "our DFT code", "energy_above_hull_meV_per_atom": 85, "magnetic_order": "none"}, "run_times": {"this_property": ["Our DFT code, r²SCAN single point with Bader charges (4 atoms, 2,560 k-points): 25 s on 4 vCPUs (AMD EPYC)."]}}